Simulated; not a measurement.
{"formula": "Co4Nb2O9", "space_group": "P-3c1", "property": "permittivity and refractive index", "units": {}, "notes": ["The starting structure is a measured one from the Crystallography Open Database, with 30 atoms in the primitive cell.", "The ground states with a U are in r²SCAN+U (U = 2.3 eV on Co) and PBE+U (U = 3.32 eV on Co).", "Each ground state has the lowest of a few collinear magnetic orders, which needn't be the real crystal's.", "A method without structure_from relaxed the crystal itself. Its time sums all of its runs on this crystal, with any search of magnetic orders. A method with structure_from starts from that ground state, whose runs its time leaves out, and so does one with relaxed_again_from, which then relaxes the crystal by its own method. Runs on elements and free atoms, which many crystals share, are mostly left out too. Machines differ, so like runs' times can differ severalfold. K-points are counted before symmetry."], "calculated": {"meta-GGAs": [{"method": "r²SCAN+D4, with PBEsol+U's ε∞", "program": "dft", "structure_from": "r²SCAN+D4", "calculation": "the dielectric response", "magnetic_order_of_its_ground_state": "antiferromagnetic", "values": {"static permittivity": 20.7}, "details": {"static permittivity": "a mean over directions, with 20.4 along a and 21.1 along c of the calculated P-3c1 cell"}, "vCPU_hours": 1650, "longest_run": "HSE06 DFPT permittivity and Born charges with their ground state, unfinished (60 atoms, 16 k-points, spin-polarised): 20 h on 32 vCPUs (Intel Xeon)", "time_is_shared_with": ["PBEsol+U"]}, {"method": "r²SCAN+rVV10, with PBEsol+U's ε∞", "program": "dft", "structure_from": "r²SCAN+rVV10", "calculation": "the dielectric response", "magnetic_order_of_its_ground_state": "antiferromagnetic, undecided", "values": {"static permittivity": 21.6}, "details": {"static permittivity": "a mean over directions, with 21.8 along a and 21.2 along c of the calculated P-3c1 cell"}, "vCPU_hours": 1981, "longest_run": "HSE06 DFPT permittivity and Born charges with their ground state, unfinished (60 atoms, 16 k-points, spin-polarised): 20 h on 32 vCPUs (Intel Xeon)", "time_is_shared_with": ["PBEsol+U"]}], "functionals with a Hubbard U": [{"method": "PBE+U", "program": "dft", "structure_from": "PBE+U", "calculation": "the dielectric response", "magnetic_order_of_its_ground_state": "antiferromagnetic", "qualified_as": {"refractive index": "of the electrons alone, at long wavelengths", "birefringence": "of the electrons alone, at long wavelengths; in size"}, "values": {"static permittivity": 22.2, "electronic permittivity": 5.74, "refractive index": 2.4, "birefringence": 0.107}, "details": {"static permittivity": "a mean over directions, with 21.1 along a and 24.5 along c of the calculated P-3c1 cell", "electronic permittivity": "a mean over directions, with 5.91 along a and 5.41 along c of the calculated P-3c1 cell", "refractive index": "a mean over directions, with 2.43 along a and 2.33 along c of the calculated P-3c1 cell"}, "vCPU_hours": 24, "longest_run": "PBE+U DFPT Γ-point phonons, permittivity and Born charges with their ground state (30 atoms, 50 k-points, 72-point k-mesh for the field's response in a reduced basis, spin-polarised): 90 min on 16 vCPUs (Intel Xeon)"}, {"method": "PBEsol+U", "program": "dft", "structure_from": "r²SCAN+rVV10", "calculation": "the dielectric response", "magnetic_order_of_its_ground_state": "antiferromagnetic, undecided", "qualified_as": {"electronic permittivity": "on the structure from r²SCAN+rVV10", "refractive index": "on the structure from r²SCAN+rVV10, of the electrons alone, at long wavelengths", "birefringence": "on the structure from r²SCAN+rVV10, of the electrons alone, at long wavelengths; in size"}, "values": {"electronic permittivity": 6.28, "refractive index": 2.51, "birefringence": 0.112}, "details": {"electronic permittivity": "a mean over directions, with 6.47 along a and 5.91 along c of the calculated P-3c1 cell", "refractive index": "a mean over directions, with 2.54 along a and 2.43 along c of the calculated P-3c1 cell"}, "vCPU_hours": 1981, "longest_run": "HSE06 DFPT permittivity and Born charges with their ground state, unfinished (60 atoms, 16 k-points, spin-polarised): 20 h on 32 vCPUs (Intel Xeon)", "time_is_shared_with": ["r²SCAN+rVV10, with PBEsol+U's ε∞"]}, {"method": "PBEsol+U", "program": "dft", "structure_from": "r²SCAN+D4", "calculation": "the dielectric response", "magnetic_order_of_its_ground_state": "antiferromagnetic", "qualified_as": {"electronic permittivity": "on the structure from r²SCAN+D4", "refractive index": "on the structure from r²SCAN+D4, of the electrons alone, at long wavelengths", "birefringence": "on the structure from r²SCAN+D4, of the electrons alone, at long wavelengths; in size"}, "values": {"electronic permittivity": 6.24, "refractive index": 2.5, "birefringence": 0.115}, "details": {"electronic permittivity": "a mean over directions, with 6.43 along a and 5.86 along c of the calculated P-3c1 cell", "refractive index": "a mean over directions, with 2.54 along a and 2.42 along c of the calculated P-3c1 cell"}, "vCPU_hours": 1650, "longest_run": "HSE06 DFPT permittivity and Born charges with their ground state, unfinished (60 atoms, 16 k-points, spin-polarised): 20 h on 32 vCPUs (Intel Xeon)", "time_is_shared_with": ["r²SCAN+D4, with PBEsol+U's ε∞"]}, {"method": "r²SCAN+U, with HSE06's ε∞", "program": "dft", "structure_from": "r²SCAN+U", "calculation": "the dielectric response", "magnetic_order_of_its_ground_state": "antiferromagnetic", "values": {"static permittivity": 18.1}, "details": {"static permittivity": "a mean over directions, with 17.2 along a and 19.9 along c of the calculated P-3c1 cell"}, "vCPU_hours": 39, "longest_run": "r²SCAN+U finite-difference Γ-point phonons with their ground state (30 atoms, 54 k-points, spin-polarised): 40 min on 16 vCPUs (AMD EPYC)", "time_is_shared_with": ["HSE06"]}], "hybrid functionals": [{"method": "HSE06", "program": "dft", "structure_from": "r²SCAN+U", "calculation": "the dielectric response", "magnetic_order_of_its_ground_state": "antiferromagnetic", "qualified_as": {"electronic permittivity": "on the structure from r²SCAN+U", "refractive index": "on the structure from r²SCAN+U, of the electrons alone, at long wavelengths", "birefringence": "on the structure from r²SCAN+U, of the electrons alone, at long wavelengths; in size"}, "values": {"electronic permittivity": 4.83, "refractive index": 2.2, "birefringence": 0.0893}, "details": {"electronic permittivity": "a mean over directions, with 4.96 along a and 4.57 along c of the calculated P-3c1 cell", "refractive index": "a mean over directions, with 2.23 along a and 2.14 along c of the calculated P-3c1 cell"}, "vCPU_hours": 11, "longest_run": "HSE06 DFPT permittivity and Born charges with their ground state (30 atoms, 36 k-points, spin-polarised): 18 min on 32 vCPUs (AMD EPYC)", "time_is_shared_with": ["r²SCAN+U, with HSE06's ε∞"]}]}, "without_a_value": [{"methods": ["the dielectric response, on HSE06", "the dielectric response, on HSEsol", "the dielectric response, on PBE0"], "why": "It ran, and gave no value of this that we count. Its report says: This tool's values are printed only as calculated, and are too unsure to count as results. It has a soft vibration that may be polar, which may need a finer k-mesh than is used for a cell of this size."}, {"methods": ["the dielectric response, on HSE06+D3"], "why": "It gave no result. It was stopped before it finished. "}, {"methods": ["the dielectric response, on B3LYP"], "why": "It gave no result. The hybrid's run starts from a semilocal one with whole bands filled, and that did not reach self-consistency, as can happen where it has no gap."}, {"methods": ["the dielectric response, on r²SCANh", "the dielectric response, on r²SCAN0", "the dielectric response, on r²SCAN", "the dielectric response, on r²SCAN+D3"], "why": "It gave no result. The electrons did not reach self-consistency."}, {"methods": ["the dielectric response, on LDA"], "why": "Our set-up doesn't run it: A permittivity needs an insulator, and this crystal has no gap, or almost none. That goes by its ground state in LDA, and not by the real crystal."}, {"methods": ["the dielectric response, on PBEsol"], "why": "Our set-up doesn't run it: A permittivity needs an insulator, and this crystal has no gap, or almost none. That goes by its ground state in PBEsol, and not by the real crystal."}, {"methods": ["the dielectric response, on RPBE"], "why": "It ran, and gave no value of this that we count. Its report says: This tool's values are printed only as calculated, and are too unsure to count as results. In RPBE the least direct gap is only 0.22 eV, under our limit of 0.3 eV, below which the response to a field may not be converged."}, {"methods": ["the dielectric response, on revPBE"], "why": "It ran, and gave no value of this that we count. Its report says: This tool's values are printed only as calculated, and are too unsure to count as results. In revPBE the gap is only 0.09 eV, under our limit of 0.1 eV, below which the response to a field may not be converged."}, {"methods": ["the dielectric response, on BLYP"], "why": "It ran, and gave no value of this that we count. Its report says: This tool's values are printed only as calculated, and are too unsure to count as results. In BLYP the least direct gap is only 0.15 eV, under our limit of 0.3 eV, below which the response to a field may not be converged."}, {"methods": ["the dielectric response, on revPBE+D3"], "why": "It ran, and gave no value of this that we count. Its report says: This tool's values are printed only as calculated, and are too unsure to count as results. In revPBE+D3 the least direct gap is only 0.12 eV, under our limit of 0.3 eV, below which the response to a field may not be converged."}, {"methods": ["the dielectric response, on PBE"], "why": "Our set-up doesn't run it: A permittivity needs an insulator, and this crystal has no gap, or almost none. That goes by its ground state in PBE, and not by the real crystal."}, {"methods": ["the dielectric response, on PBE+D3"], "why": "Our set-up doesn't run it: A permittivity needs an insulator, and this crystal has no gap, or almost none. That goes by its ground state in PBE+D3, and not by the real crystal."}]}